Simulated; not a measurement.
{"formula": "YAcCr2O8", "space_group": "F222", "property": "magnetic ground state among collinear orders", "method": {"name": "r²SCAN+U (U = 1 eV on Cr)", "program": "dft", "known_error": "On oxides and halides with a U in our tests, it told rightly whether a magnet has a net moment or is an antiferromagnet in 158 of 184, missed measured ordered moments by 0.3 μB on average, and gave an order to 10 of 11 that really have none."}, "notes": ["The moments are spins alone, and a site's is that within a sphere whose radius is about 0.4 of its atom's shortest bond.", "A label such as Cr1 counts that element's sites, in the structure's order.", "The values with spin–orbit coupling rest on a further run, with no atom moved and the spins started along c. All the others leave it out.", "With a U, an order of the d orbitals can distort a crystal far more than it really does."], "caution": "Some of these results are doubtful; see the notes after them.", "structure": {"cell": {"a": 6.438, "b": 10.423, "c": 10.454}, "sites": [["Y", "4a", 0, 0, 0], ["Cr", "4b", 0, 0, 0.5], ["Cr", "4c", 0.25, 0.25, 0.25], ["Ac", "4d", 0.25, 0.25, 0.75], ["O", "16k", 0.092, 0.1552, 0.159], ["O", "16k", 0.1763, 0.0852, 0.585]], "relaxed_in": "r²SCAN+U (U = 1 eV on Cr)", "starting_structure": "a calculated one from the Alexandria database"}, "values": {"magnetic_order": "ferromagnetic", "kind_of_order_is_decided_in_this_method": true, "net_moment_μB_per_formula_unit": 2.0, "magnetisation_T": 0.13, "site_moments_μB": {"Cr1": 0.74, "Cr2": 0.82}, "with_spin_orbit": {"sizes_of_spin_moments_μB": {"Cr": 0.78}, "net_spin_moment_μB_per_formula_unit": 2.0}, "without_it_on_the_same_k_points": {"sizes_of_spin_moments_μB": {"Cr": 0.78}, "net_spin_moment_μB_per_formula_unit": 2.0}, "list_of_orders": [{"order": "parallel spins", "energy_meV_per_magnetic_atom": 0}, {"order": "spins opposed in 1/4 of the Cr1–Cr2 pairs at 4.03 Å and half of the Cr1–Cr1 pairs at 6.13 Å", "energy_meV_per_magnetic_atom": 3.3}, {"order": "spins opposed in half of the Cr1–Cr2 pairs at 4.03 Å and all of the Cr1–Cr1 pairs at 6.13 Å", "energy_meV_per_magnetic_atom": 4.5}, {"order": "spins opposed in all of the Cr1–Cr2 pairs at 4.03 Å and none of the Cr1–Cr1 pairs at 6.13 Å", "energy_meV_per_magnetic_atom": 11.0}]}, "ground_state": {"method": "r²SCAN+U", "program": "dft", "energy_above_hull_meV_per_atom": 59}, "notes_on_the_results": {"notes": ["By their coarse meshes of k-points, the list's energies can be several meV off.", "The crystal's structure is within 0.1 Å of space group I-4m2.", "The crystal's relaxation began in space group I-4m2 with 12 atoms in the primitive cell, and didn't keep that symmetry.", "This is the lowest state found from 13 collinear starts. The list's distances and energies, per Cr, are from rougher runs with fewer k-points, on the structure relaxed from parallel spins. With the two compared states relaxed and with the full k-points, the best other state lies 3.2 meV per Cr higher. The list leaves out further states, from +5.0 up.", "The electrons with a U may settle in several states, and this is the lowest that a search found in this cell. The orbitals with a U have less symmetry than the starting structure, and the atoms were free to follow. A run that starts from free atoms' orbitals, with high parallel spins, ends instead in a metal. That lies 14 meV per atom above the lowest state that a search of the orbitals finds, with both on a starting guess that a learned potential had relaxed and DFT hadn't.", "In our tests on oxides of tetravalent or pentavalent Cr, so narrow a gap in r²SCAN with a U was typically a quarter of HSE06's. So it may be several times too narrow, though the only one that we could set against measurement was too wide."]}}